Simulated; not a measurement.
{"formula": "Hf2TaC3", "space_group": "Pnma", "property": "relaxed structure and formation energy", "method": {"name": "r²SCAN", "program": "dft", "known_error": "On alloys and other crystals with few anions or none in our tests, it missed measured formation enthalpies by 0.05 eV per atom and volumes by 1.5% on average. Its competing phases and elements may have used any of our builds. Put on one zero, their energies agreed within 0.13 meV per atom in nine of ten, but about one magnetic run in fifty ended in another state."}, "notes": ["A learned potential took the relaxation's first steps, and DFT finished it. No distortion of lower symmetry was looked for, except any that an order of spins or orbitals brings, so the crystal may be unstable against one.", "The values with spin–orbit coupling rest on a further run, with no atom moved. All the others leave it out.", "The hull is built from a list of measured and predicted phases of these elements, in the same method. Most of those were relaxed by a learned potential and then loosely by DFT, which in a few left the potential's cell as it was.", "In our tests the cohesive energies of 22 transition metals missed by 0.4 eV per atom on average, and a compound carries its elements' errors in proportion.", "The states at the Fermi level are averaged over about 0.1 eV.", "A label such as Hf1 counts that element's sites, in the structure's order.", "The formation energy is relative to hcp Hf, bcc Ta and graphite.", "Our list of phases has no other structure of this formula, so none was compared."], "structure": {"cell": {"a": 6.466, "b": 4.574, "c": 9.7}, "sites": [["Hf", "4c", 0.124, 0.25, 0.249], ["Hf", "4c", 0.1264, 0.25, 0.9169], ["Ta", "4c", 0.1247, 0.25, 0.5841], ["C", "4c", 0.37, 0.25, 0.4191], ["C", "4c", 0.3753, 0.25, 0.7502], ["C", "4c", 0.3791, 0.25, 0.081]], "relaxed_in": "r²SCAN", "before_relaxation": {"source": "a calculated one from the Alexandria database", "space_group": "Pnma", "cell": {"a": 6.481, "b": 4.594, "c": 9.725}, "sites": [["Hf", "4c", 0.1246, 0.25, 0.2488], ["Hf", "4c", 0.1265, 0.25, 0.9169], ["Ta", "4c", 0.1237, 0.25, 0.5842], ["C", "4c", 0.3702, 0.25, 0.4187], ["C", "4c", 0.3756, 0.25, 0.7507], ["C", "4c", 0.379, 0.25, 0.0812]]}}, "values": {"formation_energy_eV_per_atom": -0.982, "energy_above_hull_meV_per_atom": 9, "cohesive_energy_eV_per_atom": 8.24, "band_gap_eV": 0.0, "states_at_fermi_level_per_eV_per_atom": 0.22, "unenhanced_sommerfeld_coefficient_mJ_per_K2_per_mol_of_atoms": 0.51, "density_g_per_cm3": 13.29, "volume_Å3_per_atom": 11.95, "magnetic_order": "none", "formation_energy_with_spin_orbit_eV_per_atom": -0.98, "band_gap_with_spin_orbit_eV": 0.0, "states_at_fermi_level_with_spin_orbit_per_eV_per_atom": 0.22, "dimensions_of_bonding": 3, "is_polar": false, "nearest_neighbours_Å": {"Ta–C": 2.25, "Hf–C": 2.28}, "neighbours": {"Hf1": "6 C (4 at 2.29, 1 at 2.31 and 1 at 2.32 Å), 7 Hf (1 at 3.22, 4 at 3.23 and 2 at 3.24 Å) and 5 Ta (4 at 3.23 and 1 at 3.25 Å) [HfC₆ octahedron]", "Hf2": "6 C (2 at 2.28, 3 at 2.29 and 1 at 2.30 Å), 7 Hf (1 at 3.22, 2 at 3.23 and 4 at 3.24 Å) and 5 Ta (1 at 3.22, 3 at 3.23 and 1 at 3.24 Å) [HfC₆ octahedron]", "Ta": "6 C at 2.25 to 2.29 Å, 10 Hf at 3.22 to 3.25 Å and 2 Ta at 3.24 Å [TaC₆ octahedron]", "C1": "1 Ta at 2.25 Å and 5 Hf (3 at 2.29, 1 at 2.30 and 1 at 2.31 Å)", "C2": "2 Ta at 2.28 and 2.29 Å and 4 Hf (1 at 2.28 and 3 at 2.29 Å)", "C3": "3 Ta (1 at 2.26 and 2 at 2.29 Å) and 3 Hf (1 at 2.28, 1 at 2.29 and 1 at 2.32 Å)"}, "lowest_mixture_of_other_formulas": [{"formula": "Hf3TaC4", "space_group": "Cmmm", "share_of_atoms": 0.667, "formation_energy_eV_per_atom": -1.021, "structure_is_from": "Alexandria"}, {"formula": "HfTaC2", "space_group": "R-3m", "share_of_atoms": 0.333, "formation_energy_eV_per_atom": -0.931, "structure_is_from": "the Materials Project"}], "energy_above_that_mixture_meV_per_atom": 9}, "notes_on_the_results": {"notes": ["Through its 6 C, Hf1 shares edges with 7 Hf and 5 Ta, and corners with 4 Hf (Hf–C–Hf 178 to 179°) and 2 Ta. Through its 6 C, Hf2 shares edges with 7 Hf and 5 Ta, and corners with 6 Hf (Hf–C–Hf 178 to 180°). Through its 6 C, Ta shares edges with 10 Hf and 2 Ta, and corners with 2 Hf and 4 Ta (Ta–C–Ta 178 to 180°).", "The relaxed crystal is itself among the listed phases, one from Alexandria.", "No lower state came from starting with parallel spins."]}, "run_times": {"relaxation_and_ground_state": ["The learned potential PET-MAD, first guess at the structure, which DFT may not use (24 atoms): 14 s on 4 vCPUs (AMD EPYC).", "r²SCAN single point, 2 runs (24 atoms): 28 s (120 k-points, light settings) and 35 s (36 k-points, spin-polarised) on 4 vCPUs (AMD EPYC).", "r²SCAN single point, 3 runs (24 atoms): from 17 s (120 k-points, spin-polarised, light settings) to 21 s (320 k-points) on 16 vCPUs (AMD EPYC), summing to 58 s.", "r²SCAN relaxation, 2 runs (24 atoms): 22 s (140 k-points, 5 steps) and 42 s (320 k-points, 4 steps) on 16 vCPUs (AMD EPYC).", "r²SCAN single point with band energies (24 atoms, 168 k-points, bands at 162 k-points): 32 s on 16 vCPUs (AMD EPYC).", "r²SCAN single point with density of states (24 atoms, 105 k-points, 840-point k-mesh for the density of states): 30 s on 16 vCPUs (AMD EPYC).", "r²SCAN+SOC single point with density of states (24 atoms, 105 k-points, 840-point k-mesh for the density of states): 2.6 min on 16 vCPUs (AMD EPYC).", "Together these used 96 vCPU-minutes."]}}